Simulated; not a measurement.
{"formula": "MgHg4S5", "space_group": "P3m1", "property": "surface energy and band edges", "of": {"face": "(1 0 -1 1)", "terminations": ["S, with Hg at 0.27 Å, S at 0.72 Å, Hg at 0.99 Å, Hg at 1.10 Å, S at 1.45 Å, S at 1.55 Å and Mg at 1.71 Å beneath it as cut", "S, with Hg at 0.46 Å, S at 0.73 Å, Hg at 1.15 Å, Hg at 1.28 Å, S at 1.42 Å, S at 1.55 Å, Hg at 1.84 Å and Mg at 1.98 Å beneath it as cut"]}, "method": {"name": "r²SCAN+rVV10 on a slab, with HSE06 for the band edges that are marked so", "program": "dft", "known_error": "We haven't tested such a face's values against measurement."}, "notes": ["The surface stress is rough: in our test on one face of a metal, it went from 0.8 to 1.9 N/m with the mesh and the thickness.", "The cut isn't flat, but goes round some atoms.", "The cut breaks 6.4 Hg–S (2.54 to 2.55 Å) and 1.4 Mg–S (2.48 Å) bonds per nm², for the two new faces together.", "The slab's two sides differ, so its energy and stress are their means, and any pair of numbers is in the order of the terminations.", "The slab is bare and stoichiometric. A learned potential (PET-OMat) chose its cut and starting positions, from which r²SCAN+rVV10 relaxed it, with its middle held. A reconstruction may have been missed.", "The remaining notes are on the crystal's structure and ground state.", "The ground state's two gaps alone don't show whether spin–orbit coupling has inverted the bands."], "caution": "Some of these results are doubtful; see the notes after them.", "values": {"mean_surface_energy_J_per_m2": 0.48, "ionisation_energy_eV": null, "electron_affinity_eV": null, "mean_tensile_surface_stress_averaged_over_directions_N_per_m": 0.0, "outer_atoms_move_out_from_slab_middle_A": [{"S": 0.27}, {"S": 0.1}]}, "structure": {"cell": {"a": 4.138, "c": 33.705}, "sites": [["Mg", "1a", 0, 0, 0], ["Mg", "1a", 0, 0, 0.1949], ["Hg", "1a", 0, 0, 0.3927], ["Hg", "1a", 0, 0, 0.596], ["Hg", "1a", 0, 0, 0.7995], ["Hg", "1b", "1/3", "2/3", 0.0954], ["Hg", "1b", "1/3", "2/3", 0.2905], ["Hg", "1b", "1/3", "2/3", 0.4943], ["Hg", "1b", "1/3", "2/3", 0.6977], ["Hg", "1b", "1/3", "2/3", 0.901], ["S", "1a", 0, 0, 0.1221], ["S", "1a", 0, 0, 0.3169], ["S", "1a", 0, 0, 0.5203], ["S", "1a", 0, 0, 0.7237], ["S", "1a", 0, 0, 0.9272], ["S", "1b", "1/3", "2/3", 0.0196], ["S", "1b", "1/3", "2/3", 0.2145], ["S", "1b", "1/3", "2/3", 0.4185], ["S", "1b", "1/3", "2/3", 0.622], ["S", "1b", "1/3", "2/3", 0.8254]], "relaxed_in": "r²SCAN+rVV10", "starting_structure": "a calculated one from the Alexandria database", "slab": {"atoms": 100, "thickness_A": 17.8, "surface_cell": {"a": 4.14, "b": 33.96, "gamma": 86.5}}}, "ground_state": {"method": "r²SCAN+rVV10", "program": "dft", "energy_above_hull_meV_per_atom": 52, "magnetic_order": "none"}, "notes_on_the_results": {"notes": ["Once relaxed, the slab seems to have an electric field inside, which tilts its levels from one face to the other. So its levels are unreliable, and aren't given as values.", "The slab has no gap, because its faces have states of their own or charge passes between them. Moments or a larger reconstruction could open a gap and lower the energy.", "The values leave out spin–orbit coupling, which takes the crystal's gap from 0.18 to 0.13 eV, and can move both band edges. If it inverts the bands, the real face may have states that cross the gap.", "Another cut of this face, which the learned potential puts about as low or lower, wasn't calculated to the end or failed a check.", "The remaining notes are on the crystal's structure and ground state.", "In r²SCAN+rVV10, a gap as narrow as this crystal's is often half the real one, or less."]}, "run_times": {"this_property": ["The learned potential PET-OMat, first guess at the structure, which DFT may not use (20 atoms): 8 s on 4 vCPUs (AMD EPYC).", "The learned potential PET-OMat, screening and relaxations of candidate slabs, 3 runs (at most 128 atoms): from 82 s (1 face) to 12 min (15 faces) on 16 vCPUs (AMD EPYC), summing to 18 min.", "r²SCAN+rVV10 relaxation in a fixed cell, 8 runs (cell with vacuum): from 86 s (60 atoms, 6 k-points, 5 steps) to 8.2 min (100 atoms, 18 k-points, 8 steps) on 16 vCPUs (AMD EPYC), summing to 28 min.", "r²SCAN+rVV10 single point, 16 runs: from 29 s (60 atoms, 4 k-points, cell with vacuum) to 6.5 min (100 atoms, 28 k-points, cell with vacuum) on 16 vCPUs (AMD EPYC), summing to 40 min.", "r²SCAN+rVV10 single point, 3 runs (20 atoms): from 68 s (68 k-points) to 76 s (70 k-points) on 4 vCPUs (AMD EPYC), summing to 3.5 min.", "r²SCAN+rVV10 single point with band energies, 2 runs (cell with vacuum): 4.7 min (100 atoms, 7 k-points, bands at 15 k-points) and 9.2 min (160 atoms, 4 k-points, bands at 11 k-points) on 16 vCPUs (AMD EPYC).", "r²SCAN+rVV10 single point with band energies (20 atoms, 49 k-points, bands at 1 k-point): 19 s on 4 vCPUs (AMD EPYC).", "HSE06 single point, 4 runs: from 68 s (20 atoms, 49 k-points) to 9.1 min (100 atoms, 3 k-points, cell with vacuum) on 16 vCPUs (AMD EPYC), summing to 24 min.", "HSE06 single point with band energies (20 atoms, 49 k-points, bands at 4 k-points): 2.4 min on 16 vCPUs (AMD EPYC).", "Together these used 34 vCPU-hours.", "These runs were for 4 cuts of its faces together."]}}